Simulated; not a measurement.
{"formula": "Sr2Ca2Mg", "space_group": "I4/mmm", "property": "electron–phonon coupling and superconductivity", "method": {"name": "Harmonic phonons and their coupling to the electrons by linear response in r²SCAN, without spin–orbit coupling, and then the isotropic Eliashberg equations, with an assumed μ* of 0.13, the conventional value (arXiv:cond-mat/9604124), which we take at the phonons' root mean square energy", "program": "dft", "known_error": "In our tests on 39 superconductors it gave 0.3 to 5.5 times the measured transition temperature, and typically 1.3 times, on 20 its λ was typically 1.5 times the value inferred from experiment, and a few metals that hardly superconduct, or don't, got transitions of up to 12 K."}, "notes": ["The mesh of phonons stands for a supercell 13 Å wide. The electrons' smearing of 0.4 eV, with which the phonons were calculated, can hide a weak charge-density wave. For the sums over the Fermi surface, the phonons and their coupling were interpolated onto a much denser mesh.", "A transition temperature of zero means that none was found down to 0.1 K."], "caution": "Some of these results are doubtful; see the notes after them.", "structure": {"cell": {"a": 4.169, "c": 24.983}, "sites": [["Sr", "4e", 0, 0, 0.4163], ["Ca", "4e", 0, 0, 0.1988], ["Mg", "2a", 0, 0, 0]], "relaxed_in": "r²SCAN", "starting_structure": "a calculated one from the Alexandria database"}, "values": {"electron_phonon_coupling_lambda": 0.25, "lambda_by_the_element_that_moves": {"Sr": 0.1, "Ca": 0.09, "Mg": 0.06}, "three_lowest_branches_share_of_lambda_percent": 32, "most_strongly_coupled_share_of_the_zone_that_gives_half_of_lambda_percent": 44, "superconducting_temperature_K": 0.0, "superconducting_temperature_at_other_mu_star_K": {"0.10": 0, "0.16": 0}, "superconducting_temperature_anisotropic_K": 0.0, "sommerfeld_coefficient_with_phonon_enhancement_mJ_per_K2_per_mol_of_formula_units": 18, "states_of_both_spins_at_fermi_level_per_eV_per_atom": 1.25, "plasma_energy_eV": 3.6, "root_mean_square_fermi_speed_1e6_m_per_s": 0.42, "coupling_weighted_logarithmic_mean_phonon_energy_meV": 10, "coupling_weighted_root_mean_square_phonon_energy_meV": 13, "lambda_times_mean_square_phonon_energy_meV2": 43, "phonon_energy_below_which_half_of_lambda_lies_meV": 12, "highest_phonon_energy_meV": 21}, "ground_state": {"method": "r²SCAN", "program": "dft", "energy_above_hull_meV_per_atom": 40, "magnetic_order": "none"}, "notes_on_the_results": {"notes": ["With an eighth of the points on the mesh for the Fermi surface, λ comes out within 1%. The full mesh's density of states is within 3% of the converged one. The phonons' own mesh wasn't refined. The phonons were calculated directly at none of the wavevectors that would double the primitive cell, so an instability there could be missed."]}, "run_times": {"this_property": ["r²SCAN single point (5 atoms, 49 k-points): 7 s on 4 vCPUs (Intel Xeon).", "r²SCAN relaxation (5 atoms, 243 k-points, 6 steps): 25 s on 4 vCPUs (Intel Xeon).", "r²SCAN relaxation (5 atoms, 400 k-points, 5 steps): 10 s on 16 vCPUs (Intel Xeon).", "r²SCAN DFPT electron–phonon coupling with its ground state, Boltzmann resistivity and Eliashberg equations (5 atoms, 243 k-points, 9-point q-mesh, 4,608-point fine k- and q-mesh): 45 min on 16 vCPUs (Intel Xeon).", "Together these used 12 vCPU-hours."]}}